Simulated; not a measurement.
{"formula": "Cu2NiSnSe4", "space_group": "P1", "property": "Mössbauer parameters", "of": {"nucleus": "119Sn"}, "method": {"name": "r²SCAN", "program": "dft", "known_error": "In our tests its isomer shifts missed 27 measured ones by 0.12 mm/s on average, and its splittings were typically a quarter off, and too large for tin(II)."}, "notes": ["The parameters are for atoms at rest. Velocities are for the γ ray of 23.87 keV. The splitting has the sign of eQVzz, for the excited level's tabulated quadrupole moment Q of −132 mb (Stone, IAEA, INDC(NDS)-0833, 2021). A site's number counts its element's sites in the structure's order.", "The hyperfine field rests on the calculated magnetic order, leaves out its orbital and dipolar parts, and isn't given as a value. At Sb in Pd₂MnSb it was 15% too large (Phys. Rev. C 13, OSTI 7362589).", "The isomer shift is against CaSnO₃ or SnO₂, from the density at the nucleus by a straight line that is fitted to the measured shifts of 27 sites. How well it ranks similar crystals hasn't been tested.", "Spin–orbit coupling is left out, which can move the gradients at and beside Sn. In our tests it moved some heavy elements' by next to nothing, and Bi's in Bi₂Se₃ by over half.", "The gradients are those of the magnetic state, whose order, uneven filling of the orbitals or slight distortion can give a site a gradient or an asymmetry that the structure's symmetry forbids.", "The remaining notes are on the crystal's structure and ground state.", "r²SCAN can choose the wrong magnetic order, or give one to a crystal that really has none."], "caution": "The crystal's structure or ground state is in some doubt; see the notes after the results.", "values": {"sites": {"Sn1": {"isomer_shift_mm_per_s": 1.99, "quadrupole_splitting_mm_per_s": 0.09, "Vzz_1e21_V_per_m2": -0.95, "asymmetry": 0.73, "Vzz_axis": "at 30° to its shortest bond (to Se)", "contact_hyperfine_field_T": null}, "Sn2": {"isomer_shift_mm_per_s": 1.97, "quadrupole_splitting_mm_per_s": -0.08, "Vzz_1e21_V_per_m2": 0.89, "asymmetry": 0.43, "Vzz_axis": "at 31° to its shortest bond (to Se)", "contact_hyperfine_field_T": null}}, "mean_isomer_shift_mm_per_s": 1.98}, "structure": {"cell": {"a": 5.675, "b": 6.835, "c": 10.575, "alpha": 77.96, "beta": 74.47, "gamma": 65.5}, "sites": [["Cu", "1a", 0, 0, 0], ["Cu", "1a", 0.006, 0.5003, 0.4993], ["Cu", "1a", 0.2303, 0.3767, 0.1244], ["Cu", "1a", 0.2791, 0.87, 0.6264], ["Ni", "1a", 0.7418, 0.1421, 0.384], ["Ni", "1a", 0.7688, 0.6067, 0.8678], ["Sn", "1a", 0.4959, 0.7532, 0.2496], ["Sn", "1a", 0.5097, 0.2438, 0.7523], ["Se", "1a", 0.0851, 0.0805, 0.1906], ["Se", "1a", 0.1204, 0.5809, 0.681], ["Se", "1a", 0.3667, 0.4174, 0.3112], ["Se", "1a", 0.3816, 0.909, 0.8228], ["Se", "1a", 0.6218, 0.3188, 0.9543], ["Se", "1a", 0.6446, 0.8227, 0.4428], ["Se", "1a", 0.8836, 0.6875, 0.0463], ["Se", "1a", 0.9127, 0.1759, 0.557]], "relaxed_in": "r²SCAN", "starting_structure": "a calculated one from the Materials Project"}, "ground_state": {"method": "r²SCAN", "program": "dft", "energy_above_hull_meV_per_atom": 23, "magnetic_order": "antiferromagnetic"}, "notes_on_the_results": {"notes": ["At Sn1 the calculation gives a contact hyperfine field of size 1.7 T.", "At Sn2 the calculation gives a contact hyperfine field of size 4.3 T.", "By Löwdin's projections, Sn1's valence shell holds 1.37 s and 2.01 p electrons, of which the p orbital along the axis of Vzz holds 0.67 electrons, and the two across it 0.67 each on average; Sn2's valence shell holds 1.36 s and 2.03 p electrons, of which the p orbital along the axis of Vzz holds 0.67 electrons, and the two across it 0.68 each on average. These counts move charge from anions to cations, so they compare only between sites with like neighbours, and to about 0.03 electron. In our tests an imbalance of under 0.2 electron followed the gradient poorly. In a few test crystals an s electron was worth about +3.6 mm/s of shift, and a p electron −0.4.", "The remaining notes are on the crystal's structure and ground state.", "The crystal's relaxation began in space group I-4 with 8 atoms in the primitive cell, and didn't keep that symmetry.", "Calculated moments can open a gap as narrow as this crystal's in one that is really a metal, as r²SCAN's do in TaSe₂, though a real gap may also be wider."]}, "run_times": {"this_property": ["r²SCAN single point with electric field gradients (32 atoms, 256 k-points, spin-polarised): 20 min on 32 vCPUs (Intel Xeon).", "r²SCAN single point (32 atoms, 256 k-points, spin-polarised): 18 min on 32 vCPUs (AMD EPYC).", "Together these used 20 vCPU-hours."]}}